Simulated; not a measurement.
{"title": "On LaF₃(0001), one La atom takes 2 acnac in exchange for the surface's halide", "sort": "ligand exchange", "process": "A model of a step in thermal atomic layer etching. Materials and reagents are varied systematically, so this pair needn't be a known or workable etch.", "surface": "LaF₃(0001). The reacting atom is one of the top La atoms, chosen for its low coordination. It starts with 9 F as neighbours, of which no F is terminal.", "notation": "Each energy is that of its equation's right side less the left, so it's negative where energy is released. What isn't in square brackets is a gas. acnac is 4-iminopent-2-en-2-olate.", "series": [{"series": "On fluorides and fluorinated surfaces, a metal atom takes 2 acnac in exchange for the surface's halide", "what_changes": "the surface", "here": "LaF₃(0001)"}, {"series": "On LaF₃(0001), one La atom takes 2 of an anionic ligand in exchange for the surface's halide", "what_changes": "the ligand", "here": "acnac"}, {"series": "On LaF₃(0001), one La atom takes one acnac after another", "what_changes": "their number", "here": 2}], "method": {"slab": "The slab was cut from the crystal, at r²SCAN+rVV10's lattice, as a stoichiometric and nonpolar one whose ending the learned potential PET-MAD chose. Both its sides were relaxed in r²SCAN+rVV10 before its lowest atoms were held. For this record DFT relaxed all but the 24 held atoms of the slab's 108 (La₂₇F₈₁), in a periodic cell of 12.39 by 12.39 Å at 60° (1.33 nm²) that is 30 Å high.", "dft": "Plane-wave PAW DFT in our DFT code, with a cutoff of 570 eV (around which the plane waves fade out), the Γ point alone, Gaussian smearing of 0.02 eV and a dipole correction. Each gas is one molecule in a box, at the same cutoff. Structures were converged on r²SCAN+rVV10's own forces, to 0.03 eV/Å unless a doubt says otherwise, by our optimiser, in which a learned potential only chooses the next point. Each energy is then a single point with a search for lower electronic states, magnetic ones included. The values in HSE06-D3(BJ), rev-vdW-DF2, RPBE and ωB97M-V are such single points on r²SCAN+rVV10's structures, and not those methods' own minima or saddles. RPBE has no dispersion term, so can put a state that dispersion binds, as it does a large adsorbed molecule, far too high.", "search": "Each changed surface was searched with the potential PET-MAD-S 1.6, learned from r²SCAN without spin, with D3(BJ) added, in 144 to 480 relaxations from random starts, short hot dynamics, ligands placed anew and hops of anions. Only forms in which every ligand is whole and bonded to the reacting atom, and no other metal atom has moved by over 1.6 Å, were counted. Those counts include a deeper search, from new starts and with more moves of anions, for the surface with 2 acnac on its La atom and 2 F fewer and the surface without its La atom and 3 F. The vacancy was also searched without the limit on moves, which gained 0.1 eV at most. More starts were then made from these states' forms and their relatives' (with other ligands, or more or fewer, on this slab or a like one), and most were first relaxed and ranked with a second learned potential. Such a start led DFT to the given form of [the surface with 2 acnac on its La atom and 2 F fewer]. This record's counts and times leave out that ranking, and the starts that weren't kept. Molecules' shapes and spins were searched with the learned potential OrbMol-v2. DFT relaxed the lowest one or few of each, and its own lowest is given. A lower form may exist.", "crystal": "The bulk crystal is LaF₃ in the space group P-3c1, relaxed in r²SCAN+rVV10, with a 4×4×3 mesh of k-points."}, "known_errors": ["This sort missed our check against the temperatures at which chlorosilanes and TiCl₄ begin to etch fluoride powders, which tests only an order. Over 17 cases, the energy of an atom's whole removal from one flat face in r²SCAN+rVV10 put 28 of 38 like pairs (74%) in the measured order, where the mark was 75% and chance gives 50%. Those cases rest on seven slabs, and no other ligand or sort of surface was tested.", "A search with twice the effort and another seed led DFT to a form of one of the changed surfaces over 0.1 eV lower in 11 of 46 repeated cases (by up to 1.33 eV). Those repeats were made without any deeper search. On halides, slabs with 1.5 to 2.1 times the atoms changed 12 cases' energies by 0.076 eV on average (2.1% of their mean size), and by at most 0.22. VASP, on the same structures and where it found the same total moments, changed 26 cases' energies by 0.035 eV on average (1.3% of their mean size), and by at most 0.18. A finer k-mesh changed 24 cases' energies by 0.007 eV on average (0.2% of their mean size), and by at most 0.08.", "With two or more ligands on the atom, one search alone can miss a far lower form. ", "Molecules and crystals passed our check of the changes between like cases, against measured or tabulated enthalpies, which include the vibrations that these energies lack. r²SCAN+rVV10's mean errors, with their shares of the enthalpies' mean size, were 0.17 eV (5%) for 19 sublimations of halides, 0.10 eV (9%) for 13 gaseous dimers and adducts, 0.31 eV (33%) for 9 gas reactions that each exchange two to four F for Cl (half of it from InF₃ alone) and 0.33 eV (35%) for 4 reactions that form gaseous acetylacetonates. In the first two groups its values mostly lie above the enthalpies. On r²SCAN+rVV10's structures the four shares were 4, 8, 50 and 52% in HSE06-D3(BJ); 11, 10, 39 and 46% in rev-vdW-DF2; 43, 42, 41 and 53% in RPBE; 4, 5, 35 and 24% in ωB97M-V.", "Energies are electronic ones, extrapolated to no smearing, with no zero-point, thermal or entropy terms and no spin–orbit coupling. They hold for this slab and coverage, and the slab's size wasn't varied for this case.", "These are differences between minima. No barrier was calculated, nor any decomposition of the ligands, and each gas is the one written molecule, though some would condense or form larger ones."], "values": [{"quantity": "energy to take up the last ligand from its acid", "definition": "[the surface with 1 acnac on its La atom and 1 F fewer] + Hacnac → [the surface with 2 acnac on its La atom and 2 F fewer] + HF", "eV": {"r²SCAN+rVV10": 0.31, "HSE06-D3(BJ)": 0.1, "rev-vdW-DF2": 0.36, "RPBE": 1.38, "ωB97M-V": 0.12}, "agreement": "The 4 methods with dispersion agree on the sign, and span 0.26 eV, or 84% of r²SCAN+rVV10's value. RPBE, without dispersion, has the same sign as r²SCAN+rVV10."}, {"quantity": "energy for the atom to leave with its ligands", "definition": "[the surface with 2 acnac on its La atom and 2 F fewer] → [the surface without its La atom and 3 F] + LaF(acnac)₂", "eV": {"r²SCAN+rVV10": 5.94, "HSE06-D3(BJ)": 5.71, "rev-vdW-DF2": 4.92, "RPBE": 1.13, "ωB97M-V": 6.24}, "agreement": "The 4 methods with dispersion agree on the sign, and span 1.32 eV, or 22% of r²SCAN+rVV10's value. RPBE, without dispersion, has the same sign as r²SCAN+rVV10."}, {"quantity": "energy for the atom to leave as its plain halide", "definition": "[the starting surface] → [the surface without its La atom and 3 F] + LaF₃", "eV": {"r²SCAN+rVV10": 6.3, "HSE06-D3(BJ)": 5.88, "rev-vdW-DF2": 5.32, "RPBE": 3.04, "ωB97M-V": 6.5}, "agreement": "The 4 methods with dispersion agree on the sign, and span 1.18 eV, or 19% of r²SCAN+rVV10's value. RPBE, without dispersion, has the same sign as r²SCAN+rVV10."}, {"quantity": "energy of the whole removal from this site", "definition": "[the starting surface] + 2 Hacnac → [the surface without its La atom and 3 F] + LaF(acnac)₂ + 2 HF", "eV": {"r²SCAN+rVV10": 6.5, "HSE06-D3(BJ)": 5.91, "rev-vdW-DF2": 5.61, "RPBE": 3.62, "ωB97M-V": 6.5}, "agreement": "The 4 methods with dispersion agree on the sign, and span 0.89 eV, or 14% of r²SCAN+rVV10's value. RPBE, without dispersion, has the same sign as r²SCAN+rVV10."}, {"quantity": "energy of the whole removal from the bulk crystal", "definition": "[one La atom's share of the bulk crystal] + 2 Hacnac → LaF(acnac)₂ + 2 HF", "eV": {"r²SCAN+rVV10": 4.76, "HSE06-D3(BJ)": 4.44, "rev-vdW-DF2": 4.22, "RPBE": 2.95, "ωB97M-V": 4.73}, "agreement": "The 4 methods with dispersion agree on the sign, and span 0.54 eV, or 11% of r²SCAN+rVV10's value. RPBE, without dispersion, has the same sign as r²SCAN+rVV10."}], "notes": ["In the search for the surface with 2 acnac on its La atom and 2 F fewer, the learned potential met a form 0.11 eV below the given one, in which a ligand was no longer bonded to the reacting atom, and which DFT didn't calculate. That form was passed over, so the state may be metastable.", "With 2 acnac, a ligand is mainly bonded to a neighbouring La atom."], "states": {"about": "All of these are r²SCAN+rVV10's, unless a key names another method. An atom's number is its place in the cell, and a bonded neighbour is any atom within about 1.3 times the sum of the covalent radii. A slab's gap and edges are those of the whole thin slab at its k-points, surface states and underside included, so they aren't the material's own. Where a molecule has no bound empty level, its LUMO is a state of its box. The dipole is the whole cell's, and is positive where its positive end is on top. Numbers differ from state to state. Positions are those of the reacting atom, its ligands and their bonded neighbours, or of the atoms around a vacancy, with the vacuum along +z.", "each": [{"state": "the starting surface", "formula": "La₂₇F₈₁", "bonded_neighbours_Å": {"La27": "9 F at 2.37 to 2.97"}, "bonds_that_tie_it_to_the_surface_Å": {"La27": [2.37, 2.41, 2.42, 2.43, 2.48, 2.49, 2.51, 2.59, 2.97]}, "bader_charges_e": {"La27": 2.39}, "gap_eV": {"r²SCAN+rVV10": 6.93, "HSE06-D3(BJ)": 9.03}, "band_edges_from_the_vacuum_eV": {"r²SCAN+rVV10": {"highest_filled": -8.97, "lowest_empty": -2.04}, "HSE06-D3(BJ)": {"highest_filled": -10.04, "lowest_empty": -1.01}}, "dipole_e_Å": 0.01, "positions_Å": "La27 4.07 2.27 14.47; F65 6.55 1.16 13.26; F75 4.26 2.13 12.07; F83 3.93 4.47 13.26; F84 1.91 1.52 13.26; F85 4.13 0.00 13.67; F86 2.06 3.58 15.10; F87 6.19 3.58 14.66; F98 5.65 0.96 15.67; F99 2.54 0.83 15.67"}, {"state": "the surface with 1 acnac on its La atom and 1 F fewer", "formula": "La₂₇C₅H₈NOF₈₀", "other_starts_relaxed_by_dft_lie_higher_by_eV": [0.0, 0.01, 0.13], "bonded_neighbours_Å": {"La27": "8 F at 2.42 to 2.86, N114 2.53, O108 2.57"}, "bonds_that_tie_it_to_the_surface_Å": {"La27": [2.42, 2.46, 2.49, 2.52, 2.55, 2.57, 2.7, 2.86]}, "ligands'_bonds_to_metal_atoms_Å": ["acnac: O108–La7 2.52, O108–La27 2.57, N114–La27 2.53"], "rise_from_its_starting_place_Å": 0.13, "bader_charges_e": {"La27": 2.36, "O108": -1.28, "N114": -1.29, "sum over the ligands": -0.69}, "gap_eV": {"r²SCAN+rVV10": 3.67, "HSE06-D3(BJ)": 4.57}, "dipole_e_Å": 0.46}, {"state": "the surface with 2 acnac on its La atom and 2 F fewer", "formula": "La₂₇C₁₀H₁₆N₂O₂F₇₉", "other_starts_relaxed_by_dft_lie_higher_by_eV": [0.22], "bonded_neighbours_Å": {"La27": "F85 2.38, F87 2.40, F83 2.44, F75 2.48, F86 2.48, F84 2.64, F65 2.78, N113 2.53, O107 2.61"}, "bonds_that_tie_it_to_the_surface_Å": {"La27": [2.38, 2.4, 2.44, 2.48, 2.48, 2.64, 2.78]}, "ligands'_bonds_to_metal_atoms_Å": ["acnac: O107–La19 2.64, O107–La27 2.61, N113–La27 2.53", "acnac: O122–La5 2.56, O122–La22 2.63, O122–La27 3.21, N128–La22 2.55"], "rise_from_its_starting_place_Å": 0.04, "bader_charges_e": {"La27": 2.35, "O107": -1.28, "N113": -1.31, "O122": -1.28, "N128": -1.29, "sum over the ligands": -1.42}, "gap_eV": {"r²SCAN+rVV10": 3.54, "HSE06-D3(BJ)": 4.41}, "band_edges_from_the_vacuum_eV": {"r²SCAN+rVV10": {"highest_filled": -5.08, "lowest_empty": -1.53}, "HSE06-D3(BJ)": {"highest_filled": -5.5, "lowest_empty": -1.09}}, "dipole_e_Å": 0.76, "positions_Å": "La5 2.18 6.06 14.41; La19 8.31 2.31 14.47; La22 6.24 6.13 14.53; La27 4.23 2.50 14.51; F65 6.39 1.13 13.42; F75 4.35 2.26 12.05; F83 3.94 4.62 13.34; F84 2.07 1.58 13.31; F85 4.06 0.16 14.13; F86 2.07 3.62 14.99; F87 6.28 3.73 14.24; O107 6.24 1.80 16.03; C108 6.45 1.69 17.31; C109 7.89 1.71 17.74; C110 5.46 1.57 18.26; C111 4.06 1.60 18.02; C112 3.18 1.27 19.20; N113 3.54 1.91 16.87; H114 8.45 0.91 17.24; H115 8.00 1.58 18.81; H116 8.35 2.66 17.47; H117 5.78 1.41 19.28; H118 3.37 1.98 20.01; H119 3.41 0.27 19.58; H120 2.13 1.31 18.93; H121 2.53 1.81 16.90; O122 4.13 5.38 15.93; C123 3.85 5.33 17.21; C124 2.39 5.38 17.57; C125 4.78 5.24 18.21; C126 6.19 5.23 18.06; C127 6.99 4.93 19.30; N128 6.79 5.47 16.93; H129 1.82 4.62 17.03; H130 2.23 5.23 18.64; H131 1.99 6.37 17.32; H132 4.40 5.13 19.22; H133 6.79 5.69 20.06; H134 6.68 3.97 19.72; H135 8.06 4.90 19.09; H136 7.80 5.38 17.01"}, {"state": "Hacnac", "formula": "C₅H₉NO", "bonded_neighbours_Å": {"H1": "N8 1.02"}, "bader_charges_e": {"H1": 0.51, "O2": -1.21, "N8": -1.28}}, {"state": "HF", "formula": "HF", "bonded_neighbours_Å": {"H1": "F2 0.92"}, "bader_charges_e": {"H1": 0.72, "F2": -0.72}}, {"state": "the surface without its La atom and 3 F", "formula": "La₂₆F₇₈", "other_starts_relaxed_by_dft_lie_higher_by_eV": [0.05, 0.15], "bonded_neighbours_Å": {"F82": "La15 2.37, La26 2.47, La14 2.67", "F73": "La25 2.37, La26 2.58, La24 2.66", "F81": "La5 2.45, La24 2.46, La22 2.61", "F94": "La7 2.43, La19 2.55, La25 2.61", "F84": "La19 2.33, La22 2.37", "F83": "La7 2.31, La14 2.42", "F95": "La14 2.32, La15 2.37", "La15": "8 F at 2.37 to 2.96"}, "gap_eV": {"r²SCAN+rVV10": 6.39, "HSE06-D3(BJ)": 8.53}, "dipole_e_Å": 0.2, "positions_Å": "La15 0.14 2.26 14.46; F73 4.30 2.24 11.92; F81 4.04 4.77 13.41; F82 2.01 1.29 13.35; F83 4.10 -0.75 15.29; F84 -5.83 3.83 15.07; F94 6.53 1.07 13.49; F95 1.17 0.60 15.81"}, {"state": "LaF(acnac)₂", "formula": "LaC₁₀H₁₆N₂O₂F", "bonded_neighbours_Å": {"La1": "F2 2.13, O18 2.34, O3 2.34, N9 2.55, N24 2.55"}, "bader_charges_e": {"La1": 2.23, "F2": -0.77, "O3": -1.28, "N9": -1.29, "O18": -1.28, "N24": -1.29}, "homo_lumo_gap_eV": {"r²SCAN+rVV10": 3.42, "HSE06-D3(BJ)": 4.21}, "positions_Å": "La1 9.29 7.73 10.65; F2 8.03 6.10 10.10; O3 8.97 8.38 12.88; C4 8.51 9.35 13.58; C5 8.56 9.16 15.07; C6 7.98 10.52 13.05; C7 7.86 10.84 11.67; C8 7.27 12.19 11.37; N9 8.23 10.05 10.69; H10 8.00 8.27 15.34; H11 9.60 8.99 15.37; H12 8.17 10.01 15.61; H13 7.63 11.26 13.75; H14 7.86 12.98 11.83; H15 7.21 12.37 10.30; H16 6.26 12.26 11.79; H17 8.07 10.50 9.79; O18 10.64 8.43 8.86; C19 11.87 8.46 8.49; C20 12.13 9.07 7.14; C21 12.93 7.98 9.25; C22 12.84 7.39 10.53; C23 14.15 6.97 11.14; N24 11.72 7.19 11.19; H25 13.18 9.08 6.88; H26 11.74 10.10 7.13; H27 11.57 8.52 6.39; H28 13.92 8.07 8.82; H29 14.78 7.85 11.32; H30 14.01 6.45 12.09; H31 14.70 6.32 10.46; H32 11.92 6.76 12.09"}, {"state": "LaF₃", "formula": "LaF₃", "bonded_neighbours_Å": {"La1": "F2 2.10, F3 2.10, F4 2.10"}, "bader_charges_e": {"La1": 2.24, "F4": -0.75}}]}, "run_times": ["r²SCAN+rVV10 relaxation in our DFT code, with the learned potential PET-MAD choosing the steps, 16 runs (104 to 136 atoms): 36 to 533 s each on 16 vCPUs (AMD EPYC, AMD EPYC 9755, Intel Xeon).", "r²SCAN+rVV10 single point in our DFT code, with a search for lower electronic states, 16 runs (104 to 136 atoms): 54 to 294 s each on 16 vCPUs (AMD EPYC, AMD EPYC 9755, Intel Xeon).", "search for low forms with the learned potential PET-MAD and D3(BJ), 7 runs (104 to 136 atoms): 1,548 to 4,878 s each on 16 vCPUs (AMD EPYC, Intel Xeon).", "search for low forms with the learned potential PET-MAD and D3(BJ) (108 atoms): 1,878 s on 32 vCPUs (AMD EPYC).", "rev-vdW-DF2 single point in our DFT code, with a search for lower electronic states, 5 runs (104 to 136 atoms): 42 to 162 s each on 16 vCPUs (AMD EPYC, AMD EPYC 9755).", "RPBE single point in our DFT code, with a search for lower electronic states, 5 runs (104 to 136 atoms): 34 to 174 s each on 16 vCPUs (AMD EPYC, Intel Xeon, Intel Xeon 6975P-C).", "HSE06-D3(BJ) single point in our DFT code, with a search for lower electronic states, 4 runs (104 to 136 atoms): 15 to 33 s each on one H100.", "ωB97M-V single point in our DFT code, with a search for lower electronic states, 3 runs (104 to 108 atoms): 33 to 36 s each on one H200.", "ωB97M-V single point in our DFT code, with a search for lower electronic states, 2 runs (122 to 136 atoms): 46 to 47 s each on one H100.", "search for a molecule's low forms with the learned potential OrbMol-v2, 4 runs (2 to 32 atoms): 16 to 122 s each on 8 vCPUs (AMD EPYC, Intel Xeon).", "r²SCAN+rVV10 relaxation of a molecule in our DFT code, with the learned potential OrbMol-v2 choosing the steps, 4 runs (2 to 32 atoms): 12 to 117 s each on 16 vCPUs (AMD EPYC).", "r²SCAN+rVV10 single point of a molecule in our DFT code, with a search for lower electronic states, 3 runs (2 to 16 atoms): 30 to 53 s each on 8 vCPUs (AMD EPYC).", "rev-vdW-DF2 single point of a molecule in our DFT code, with a search for lower electronic states, 3 runs (2 to 16 atoms): 18 to 33 s each on 8 vCPUs (AMD EPYC).", "RPBE single point of a molecule in our DFT code, with a search for lower electronic states, 3 runs (2 to 16 atoms): 9 to 18 s each on 8 vCPUs (AMD EPYC).", "HSE06-D3(BJ) single point of a molecule in our DFT code, with a search for lower electronic states (16 atoms): 19 s on one H200.", "ωB97M-V single point of a molecule in our DFT code, with a search for lower electronic states (16 atoms): 20 s on one H200.", "HSE06-D3(BJ) single point of a molecule in our DFT code, with a search for lower electronic states, 2 runs (2 to 4 atoms): 19 to 27 s each on 8 vCPUs (AMD EPYC).", "ωB97M-V single point of a molecule in our DFT code, with a search for lower electronic states, 2 runs (2 to 4 atoms): 66 to 84 s each on 8 vCPUs (AMD EPYC).", "r²SCAN+rVV10 single point of a molecule in our DFT code, with a search for lower electronic states (32 atoms): 102 s on 16 vCPUs (Intel Xeon).", "rev-vdW-DF2 single point of a molecule in our DFT code, with a search for lower electronic states (32 atoms): 106 s on 16 vCPUs (Intel Xeon).", "RPBE single point of a molecule in our DFT code, with a search for lower electronic states (32 atoms): 48 s on 16 vCPUs (Intel Xeon).", "HSE06-D3(BJ) single point of a molecule in our DFT code, with a search for lower electronic states (32 atoms): 15 s on one H100.", "ωB97M-V single point of a molecule in our DFT code, with a search for lower electronic states (32 atoms): 64 s on one H100.", "HSE06-D3(BJ) single point in our DFT code, with a search for lower electronic states (104 atoms): 16 s on one H200.", "r²SCAN+rVV10 single point of the bulk crystal in our DFT code, with a search for lower electronic states (24 atoms): 11 s on 16 vCPUs (AMD EPYC).", "rev-vdW-DF2 single point of the bulk crystal in our DFT code, with a search for lower electronic states (24 atoms): 9 s on 16 vCPUs (AMD EPYC).", "RPBE single point of the bulk crystal in our DFT code, with a search for lower electronic states (24 atoms): 9 s on 16 vCPUs (AMD EPYC).", "HSE06-D3(BJ) single point of the bulk crystal in our DFT code, with a search for lower electronic states (24 atoms): 364 s on 16 vCPUs (AMD EPYC).", "ωB97M-V single point of the bulk crystal in our DFT code, with a search for lower electronic states (24 atoms): 36 s on one H200."]}